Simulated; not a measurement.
{"fragment": "CH3OH", "formula": "CH4O", "covered_by": "Cl*, 10 in the cell, or 8.9 a nm²", "face": "Mo(110)", "about": "Part of a network of reactions for the thermal atomic layer deposition of Mo on itself. The slab was cut from the crystal at rev-vdW-DF2's lattice (a = 3.149 Å), and is 6.7 Å thick, with its lowest 50% of atoms held. In rev-vdW-DF2's tests of this slab with Cl, CO and an adatom, a finer k-mesh than the energies' moved an energy of adsorption by up to 0.03 eV (1.5%), a wider cell (where the site was the same) by 0.02 eV (0.8%), and more held layers by 0.02 eV (0.9%), where the percentages are of those energies' mean size. ", "method": "Plane-wave PAW DFT in our DFT code. rev-vdW-DF2 made the structures and vibrations, from starts that learned potentials proposed, and r²SCAN+rVV10, optB88-vdW and RPBE are single points on those structures. optB88-vdW is close kin to rev-vdW-DF2, so their agreement shows little. RPBE has no dispersion, so it binds large fragments too weakly, to the slab and to each other. A star marks what is adsorbed. Energies are electronic, with no zero-point energy unless they say so. PET-MAD ran with D3 dispersion. The slab is Mo64, with its lowest 32 atoms held, in a cell of 1.12 nm² by 27.5 Å, with a dipole correction. Its k-mesh is 2×2 shifted for structures and 3×3 for energies, which are extrapolated from a Gaussian smearing of 0.2 eV. Each energy had a search for lower electronic states. rev-vdW-DF2's also tested for a magnet, and the other methods have spin only where it found one. In a bond or a structure the slab's atoms are marked (s) and the layer's (l), and z is from the slab's highest atom under the layer alone. Atoms count as bonded within 1.22 times the sum of their covalent radii plus 0.1 Å, and hollows of different stacking aren't told apart. Wavenumbers are with the slab held still, so by the reduced mass the stretch of a bond to one of its atoms is too low, by up to about half where that atom is much the lighter. The layer is held still too, so the stretch of a heavy atom's bond to one of its light atoms can be several times too low. The layer's copies are spectators, and whatever the equation names is added to them. Every structure has that same count, which stay whole on the slab but are arranged anew, and its energy is taken against the layer alone, as its own search arranged it, which needn't be the lowest way. What is added can squeeze the spectators into the rest of a small cell, which can cost more than on a wide face at this coverage. Only a metal atom that is added, bare or in a complex, may bond to spectators, and not if one of its ligands is their like. Any other bond to one counts as another species, and so as another step. Whether such a layer would form, or last at a process's temperature, isn't tested here.", "the_layer_alone_in_rev-vdW-DF2": {"copies_by_their_bonds": {"Cl to 3 Mo": 10}}, "known_errors": ["Against 9 binding energies of H, O and small molecules on Ru, Rh and Ir, derived from measurements, the mean absolute error was 0.33 eV (29% of the mean size) in rev-vdW-DF2, 0.49 (43%) in r²SCAN+rVV10, 0.33 (29%) in optB88-vdW and 0.29 (25%) in RPBE. In rev-vdW-DF2, all of them were too strong. RPBE's error is mostly that of NH₃ and two alkanes, which it binds too weakly or not at all. In rev-vdW-DF2, 7 differences between them of over 0.2 eV (0.61 on average) were 25% off, and 100% had the right sign. So rev-vdW-DF2 missed our pass mark (0.2 eV and 25%, with differences under 50% off and 85% right in sign). Trends between faces are barely tested. No measured case had a halogen, a precursor or a large ligand, or was on Mo or a compound.", "That check is of clean faces. Among spectators only two values were checked, water's binding among O on Ru and CO's barrier to burning among O on Rh (with 0.44 of a layer, against the measured 0.5), and the mean absolute error was 0.18 eV (20% of the mean size) in rev-vdW-DF2, 0.33 (37%) in r²SCAN+rVV10, 0.18 (21%) in optB88-vdW and 0.27 (30%) in RPBE. These are too few for a pass.", "A lower arrangement may exist. A fragment that is no step's reactant has seldom had such a start.", "Of 161 random states and tops on covered faces, a search twice as long from another seed found one lower by over 0.1 eV for 29 (18%), by 1.12 eV at most, and only a higher one for 25. It found one for 1 of the 2 that had none.", "In 14 random cases with no spin in the narrower cells, VASP's r²SCAN+rVV10 gave the saddles' heights over their two ends within 0.008 eV of this program's on average (1.0% of their mean size), and 0.04 eV at worst."], "search": "The learned potential PET-MAD relaxed 72 starts, and then 32 changes to the lowest. Another learned potential relaxed the lowest again. DFT relaxed 5 of the proposed structures.", "reaction": "CH3OH(g) → CH3OH*", "its_energy_eV": {"covered": {"rev-vdW-DF2": -0.2, "r²SCAN+rVV10": -0.24, "optB88-vdW": -0.26, "RPBE": 0.13, "range": "0.39 eV, 188% of their mean size (0.06 eV without RPBE)", "signs": "differ, but only by RPBE's"}, "clean": {"rev-vdW-DF2": -0.84, "r²SCAN+rVV10": -0.96, "optB88-vdW": -0.87, "RPBE": -0.27}}, "rise_from_the_clean_face_eV": {"rev-vdW-DF2": 0.64, "r²SCAN+rVV10": 0.72, "optB88-vdW": 0.61, "RPBE": 0.4, "range": "0.32 eV, 54% of their mean size (0.11 eV without RPBE)", "signs": "agree"}, "in_rev-vdW-DF2": {"bonded": "it lies clear of the slab", "bonded_on_the_clean_face": "O to 1 Mo", "bonds_to_the_slab_Å": "none, and the nearest contact is 4.17 Å", "own_bonds_Å": {"C1–H2": 1.1, "C1–H3": 1.1, "C1–H4": 1.1, "C1–O5": 1.43, "O5–H6": 0.97}, "bader_charge_e": -0.01, "bader_charges_e": {"C1": 0.5, "H2": -0.01, "H3": -0.0, "H4": 0.02, "O5": -1.05, "H6": 0.53}, "work_function_eV": {"the_layer_alone": 4.63, "with_it": 4.68}, "wavenumbers_cm-1": "32 40 54 65 75 77 319 1005 1049 1132 1332 1425 1441 1456 2899 2947 3022 3656", "to_the_nearest_spectators_Å": ["H6–Cl(l) 2.64", "H2–Cl(l) 2.99", "O5–Cl(l) 3.31"], "structure_Å": "C1 0.00 0.00 4.74; H2 0.51 0.56 3.93; H3 0.76 -0.37 5.45; H4 -0.67 0.69 5.27; O5 -0.82 -1.06 4.24; H6 -0.25 -1.65 3.71; Cl(l) 1.51 -1.54 1.74; Cl(l) 0.95 2.52 1.72; Cl(l) -2.50 -2.36 1.71"}, "notes": ["CH3OH* is bound differently on the clean face (O to 1 Mo), so the two faces' values are of unlike states."], "run_times": ["a search for a fragment's layers with the learned potential PET-MAD (80 atoms): 1,005 s on 16 vCPUs (AMD EPYC).", "anneals by molecular dynamics, and relaxations with a learned potential, and not DFT (74 atoms): 76 s on one shared H100.", "relaxations with a learned potential, and not DFT, 2 runs (74 to 80 atoms): 2 s each on one shared H100.", "rev-vdW-DF2 relaxation of a slab in our DFT code, 10 runs (74 to 80 atoms): 46 to 970 s each on 16 vCPUs (AMD EPYC, Intel Xeon).", "rev-vdW-DF2 single point on a slab in our DFT code, with a search for lower electronic states, 4 runs (74 to 80 atoms): 33 to 1,751 s each on 16 vCPUs (AMD EPYC, Intel Xeon).", "a search for a fragment's poses with the learned potential PET-MAD (70 atoms): 112 s on 16 vCPUs (AMD EPYC).", "a search for a fragment's poses among spectators with the learned potential PET-MAD (80 atoms): 420 s on 16 vCPUs (Intel Xeon).", "r²SCAN+rVV10 single point on a slab in our DFT code, with a search for lower electronic states, 2 runs (74 to 80 atoms): 185 to 931 s each on 16 vCPUs (AMD EPYC, Intel Xeon).", "optB88-vdW single point on a slab in our DFT code, with a search for lower electronic states, 2 runs (74 to 80 atoms): 51 to 261 s each on 16 vCPUs (AMD EPYC, Intel Xeon).", "RPBE single point on a slab in our DFT code, with a search for lower electronic states, 2 runs (74 to 80 atoms): 33 to 76 s each on 16 vCPUs (AMD EPYC).", "rev-vdW-DF2 force constants of an adsorbate by finite differences in our DFT code (80 atoms): 1,099 s on 16 vCPUs (Intel Xeon)."]}